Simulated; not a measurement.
{"step": "Ni(acac)* + O* → Ni(CH3C(O)CHC(CH2)O)* + OH*", "abbreviations": {"acac": "acetylacetonate, C5H7O2"}, "face": "Ni(111)", "about": "Part of a network of reactions for the thermal atomic layer deposition of Ni on itself. The slab was cut from the crystal at rev-vdW-DF2's lattice (a = 3.497 Å), and is 6.1 Å thick, with its lowest 50% of atoms held. It's a magnet in rev-vdW-DF2, with up to 0.7 μB on an atom, and the learned potentials that proposed its structures take no spin. In rev-vdW-DF2's tests of this slab with Cl, CO and an adatom, a finer k-mesh than the energies' moved an energy of adsorption by up to 0.01 eV (0.8%), a wider cell (where the site was the same) by 0.007 eV (0.4%), and more held layers by 0.01 eV (0.6%), where the percentages are of those energies' mean size. r²SCAN+rVV10 makes the clean slab a stronger magnet than rev-vdW-DF2 does (0.81 μB an atom against 0.65), and can stand apart on it: counted from CH₄ and H₂, it puts a C atom 0.48 eV higher, against at most 0.13 on the pure metals without spin.", "method": "Plane-wave PAW DFT in our DFT code. rev-vdW-DF2 made the structures and vibrations, from starts that learned potentials proposed, and r²SCAN+rVV10, optB88-vdW and RPBE are single points on those structures. optB88-vdW is close kin to rev-vdW-DF2, so their agreement shows little, and RPBE has no dispersion, so it binds large fragments too weakly. A star marks what is adsorbed. Each fragment is alone in its cell on a clean face, where a film that grows is crowded and rough. Energies are electronic, with no zero-point energy unless they say so. The slab is Ni64, with its lowest 32 atoms held, in a cell of 0.85 nm² by 22.5 Å, with a dipole correction. Its k-mesh is 2×2 shifted for structures and 3×3 shifted for energies, which are extrapolated from a Gaussian smearing of 0.2 eV. Each energy had a search for lower electronic states. rev-vdW-DF2's also tested for a magnet, and the other methods have spin only where it found one. Wavenumbers are with the slab held still, so by the reduced mass the stretch of a bond to one of its atoms is too low, by up to about half where that atom is much the lighter. Reactants and products are each at their lowest found, and apart, from runs that aren't among those timed here. Atoms count as bonded within 1.22 times the sum of their covalent radii plus 0.1 Å, and hollows of different stacking aren't told apart.", "search": "The learned potential PET-MAD began 18 scans and 40 guesses with the bonds half made, and refined the lowest, which it also tried at 24 other places. Another learned potential climbed from 32 copies of the lowest tops. DFT tried 3 of the lowest paths, and a lower one may exist. Moves between sites and conformers are taken to be faster than the step. One calculator jumped between all these structures, which is the likely cause of any warning on its trajectory's energy.", "known_errors": ["Against 15 barriers of small molecules on Ru, Rh, Ir and NiAl, derived from measurements (three are those of functionals that match molecular beams, one of them RPBE), the mean absolute error was 0.41 eV (46% of the mean size) in rev-vdW-DF2, 0.50 (55%) in r²SCAN+rVV10, 0.35 (39%) in optB88-vdW and 0.16 (18%) in RPBE. On average rev-vdW-DF2 put the 7 from the gas 0.56 eV (77%) too low, the 5 splittings on the surface 0.29 eV (31%) too low and the 3 recombinations 0.28 eV (22%) too high. In rev-vdW-DF2, 29 differences between them of over 0.2 eV (0.87 on average) were 58% off, and 86% had the right sign. So rev-vdW-DF2 missed our pass mark (0.2 eV and 25%, with differences under 50% off and 85% right in sign). RPBE met it. Trends between faces are barely tested. No measured case had a halogen, a precursor or a large ligand, or was on Mo or a silicide.", "In all 26 whole reactions that were checked against tabulated enthalpies (of metal halides, carbonyls and RuO₄), all four methods put the way from the gaseous precursor to the film too far uphill, by a mean 1.6 to 1.9 eV a molecule (47% to 57% of the mean size). Their spread doesn't show this error, and how it's shared among the steps is unknown.", "A random 162 steps were searched again on PET-MAD alone, about three times as hard and from another seed. In rev-vdW-DF2 its top was over 0.1 eV lower (about 14% of a typical barrier) in 24, and that much higher in 11. Only 10 of the lower ones were converged saddles that lead to the products, and those were at most 0.5 eV lower.", "As a test of the program alone, VASP made r²SCAN+rVV10 single points on the same structures for 1099 steps of smaller fragments without spin. Its barriers differed from our DFT code's by a mean 0.004 eV (0.6% of their mean size), and by at most 0.03."], "outcome": "The top is a saddle that was converged on DFT's forces, with a negative curvature along its mode. DFT relaxations from its two sides gave the structures before and after it. Those could stop at 0.05 eV/Å, so either may be a shelf and no true minimum.", "top_above_the_reactants_eV": {"rev-vdW-DF2": 0.86, "r²SCAN+rVV10": 0.64, "optB88-vdW": 0.88, "RPBE": 1.56, "range": "0.92 eV, 93% of their mean size (0.24 eV without RPBE)"}, "reaction_energy_eV": {"rev-vdW-DF2": -0.04, "r²SCAN+rVV10": -0.37, "optB88-vdW": 0.02, "RPBE": 0.78, "range": "1.15 eV, 380% of their mean size (0.39 eV without RPBE)", "signs": "differ, but only by RPBE's"}, "rates": {"about": "By transition-state theory, at kT/h over the highest in free energy of the top and the two sides, with no tunnelling, diffusion or count of equivalent paths. Where two fragments meet, a constant is per site, and is to be multiplied by both coverages. The adsorbate's atoms vibrate harmonically on a rigid slab, with imaginary modes and those under 50 cm⁻¹ raised to that, which understates the entropy of what is loosely bound.", "°C": [200, 300, 400], "forward": {"rev-vdW-DF2_zero_point_change_to_the_top_eV": -0.17, "rev-vdW-DF2_prefactor_over_the_top_at_300_°C_per_s": "3.3e+11", "log10_rate_constant_per_s": {"rev-vdW-DF2": [4.2, 5.5, 6.4], "r²SCAN+rVV10": [6.4, 7.3, 8.0], "optB88-vdW": [3.9, 5.2, 6.2], "RPBE": [-3.3, -0.7, 1.1], "range": [9.7, 8.0, 6.9], "range_without_RPBE": [2.5, 2.1, 1.8]}}, "backward": {"rev-vdW-DF2_zero_point_change_to_the_top_eV": -0.11, "rev-vdW-DF2_prefactor_over_the_top_at_300_°C_per_s": "3.0e+12", "log10_rate_constant_per_s": {"rev-vdW-DF2": [4.1, 5.5, 6.6], "r²SCAN+rVV10": [2.8, 4.5, 5.7], "optB88-vdW": [4.5, 5.9, 6.9], "RPBE": [5.3, 6.5, 7.4], "range": [2.5, 2.0, 1.7], "range_without_RPBE": [1.7, 1.4, 1.2]}}}, "in_rev-vdW-DF2": {"apart": {"Ni(acac)*": "Ni to 3 Ni; O to 1 Ni", "O*": "O to 3 Ni", "Ni(CH3C(O)CHC(CH2)O)*": "Ni to 3 Ni; C to 1 Ni (×2); O to 1 Ni", "OH*": "O to 3 Ni"}, "along_the_path": {"before": {"eV_against_the_top_on_the_structures_mesh": -0.85, "parting_C11–H13_Å": 1.09, "forming_H13–O16_Å": 2.5, "bonded": "Ni to 3 Ni; C to 1 Ni; O to 3 Ni"}, "top": {"eV_against_the_top_on_the_structures_mesh": 0.0, "parting_C11–H13_Å": 1.49, "forming_H13–O16_Å": 1.14, "bonded": "Ni to 4 Ni; C to 1 Ni; O to 1 Ni; O to 3 Ni"}, "after": {"eV_against_the_top_on_the_structures_mesh": -0.05, "parting_C11–H13_Å": 1.87, "forming_H13–O16_Å": 1.01, "bonded": "Ni to 4 Ni; C to 1 Ni; O to 1 Ni; O to 3 Ni"}}, "at_the_top": {"bonds_to_the_slab_Å": {"Ni1–Ni(s)": [2.24, 2.36, 2.65, 2.78], "C8–Ni(s)": [2.1], "O15–Ni(s)": [2.12], "O16–Ni(s)": [1.91, 1.91, 1.91]}, "own_bonds_Å": {"C2–C6": 1.5, "Ni1–O7": 1.94, "C6–O7": 1.27, "C6–C8": 1.46, "C8–C10": 1.48, "C10–C11": 1.4, "Ni1–O15": 1.96, "C10–O15": 1.33}, "bader_charge_e": -0.9, "bader_charges_e": {"Ni1": 0.54, "C2": 0.01, "C6": 0.8, "O7": -1.11, "C8": -0.15, "C10": 0.62, "C11": -0.16, "O15": -1.1, "O16": -1.03}, "work_function_eV": {"clean": 5.33, "with_it": 4.49}, "d_band_centre_of_the_bonded_atoms_when_clean_eV": -1.46, "moment_of_the_cell_μB": {"clean": 41.45, "with_it": 42.42}, "largest_move_of_a_slab_atom_Å": 0.24, "wavenumbers_cm-1": "790i 56 71 84 105 143 161 174 192 217 239 263 296 304 342 379 391 455 536 556 593 623 647 691 828 896 910 937 978 987 994 1133 1149 1199 1261 1300 1337 1383 1397 1419 1469 1522 2930 2997 3011 3031 3034 3127", "structure_Å": "Ni1 0.00 0.00 1.82; C2 1.37 3.67 3.27; H3 1.11 4.65 2.85; H4 2.42 3.43 3.05; H5 1.25 3.72 4.37; C6 0.47 2.58 2.76; O7 0.90 1.39 2.85; C8 -0.89 2.93 2.33; H9 -1.16 3.95 2.65; C10 -1.92 1.93 2.67; C11 -3.06 2.25 3.42; H12 -3.09 3.21 3.93; H13 -3.98 2.40 2.26; H14 -3.60 1.42 3.86; O15 -1.79 0.69 2.21; O16 -4.51 2.40 1.25; Ni(s) -0.82 -1.23 -0.02; Ni(s) -2.01 0.89 0.12; Ni(s) 1.63 -1.16 0.08; Ni(s) 0.46 1.00 -0.13; Ni(s) -0.80 3.12 0.24; Ni(s) -4.52 0.91 0.07; Ni(s) -5.82 3.14 0.08; Ni(s) -3.26 3.14 0.01"}}, "run_times": ["a search for a fragment's poses with the learned potential PET-MAD (79 atoms): 587 s on 16 vCPUs (AMD EPYC).", "a search for a step's saddles with the learned potential PET-MAD (80 atoms): 1,545 s on 16 vCPUs (Intel Xeon).", "rev-vdW-DF2 search for a saddle and its ends in our DFT code, with the learned potential PET-MAD choosing the steps (80 atoms): 1,934 s on 16 vCPUs (Intel Xeon).", "rev-vdW-DF2 relaxation of a slab in our DFT code (64 atoms): 78 s on 16 vCPUs (AMD EPYC).", "rev-vdW-DF2 single point on a slab in our DFT code, with a search for lower electronic states, 3 runs (64 to 80 atoms): 145 to 213 s each on 16 vCPUs (AMD EPYC, Intel Xeon).", "r²SCAN+rVV10 single point on a slab in our DFT code, with a search for lower electronic states, 2 runs (64 to 80 atoms): 550 to 1,546 s each on 16 vCPUs (Intel Xeon).", "optB88-vdW single point on a slab in our DFT code, with a search for lower electronic states, 2 runs (64 to 80 atoms): 158 to 237 s each on 16 vCPUs (AMD EPYC, Intel Xeon).", "RPBE single point on a slab in our DFT code, with a search for lower electronic states, 2 runs (64 to 80 atoms): 130 to 316 s each on 16 vCPUs (AMD EPYC, Intel Xeon).", "searches for saddles and their ends with a learned potential, and not DFT (80 atoms): 22 s on one shared H100.", "rev-vdW-DF2 force constants of an adsorbate by finite differences in our DFT code, 3 runs (80 atoms): 1,026 to 3,197 s each on 16 vCPUs (Intel Xeon)."]}